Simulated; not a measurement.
{"formula": "LiNbO3", "space_group": "R3c", "property": "orbital make-up of the electronic states", "method": {"name": "r²SCAN, with Löwdin's projections of the states", "program": "our DFT code", "known_error": "In our tests on 61 crystals, our DFT code and VASP agreed within 0.05 eV on a centre and 1 point on a share nine times in ten, but another choice of orbitals often changes a share by 10 to 60% of itself, and typically moves a centre by 0.1 eV, or by 0.3 for an early metal's d and 0.7 for a metal's p."}, "notes": ["Our DFT code projects the states on free atoms' orbitals, made orthogonal by Löwdin's method, and our own script averages over energy, so counts and shares are approximate.", "A shell's centre is the mean energy of the middle 80% of its filled states, over all its element's atoms, and its marks are the means around their 10% and 90% points. Its count includes its share of the bonds, so a formally empty shell has one too.", "What a shell has below the lowest energy that is counted, as in the 2s bands of N, O and F, is left out, so its count can be short.", "Energies are from the valence-band top, and states are counted down to −12 eV. A shell may have gaps between its marks, so its centre is a mean and needn't be a level. Weight in a distant band can pull a mark far out, and the centre too.", "The shares of the highest filled and the lowest empty state are means over any states that are degenerate with them. Those within 0.3 eV can differ, since a flatter band nearby can outweigh that state.", "The rest of the states lies in shells that aren't named, such as most elements' outer s, or in no orbital, as between the atoms. Most metals' empty p shells aren't projected on, so their neighbours' counts and shares take in part of that weight.", "The remaining notes are on the crystal's structure and ground state.", "In a wide-gap oxide of Ti, V, Nb, Ta, Mo or W, the gap in r²SCAN is typically 0 to 15% below the measured edge of absorption, by our tests."], "values": {"filled_shells": {"Nb 4d": {"electrons_per_atom": 2.5, "centre_eV": -3.25, "lower_mark_eV": -4.5, "upper_mark_eV": -1.3}, "O 2p": {"electrons_per_atom": 4.9, "centre_eV": -1.82, "lower_mark_eV": -4.1, "upper_mark_eV": -0.3}}, "shares_within_0.3_eV_of_the_valence_band_top_percent": {"O 2p": 97, "Nb 4d": 1, "the rest": 2}, "shares_within_0.3_eV_of_the_conduction_band_bottom_percent": {"Nb 4d": 81, "O 2p": 15, "the rest": 4}, "shares_of_the_highest_filled_state_percent": {"O 2p": 99, "the rest": 1}, "shares_of_the_lowest_empty_state_percent": {"Nb 4d": 83, "O 2p": 12, "the rest": 5}}, "structure": {"cell": {"a": 5.138, "c": 13.885}, "sites": [["Li", "6a", 0, 0, 0], ["Nb", "6a", 0, 0, 0.218], ["O", "18b", 0.0448, 0.3436, 0.281]], "relaxed_in": "r²SCAN", "starting_structure": "a calculated one from the Materials Project"}, "ground_state": {"method": "r²SCAN", "program": "our DFT code", "energy_above_hull_meV_per_atom": 0, "magnetic_order": "none"}, "notes_on_the_results": {"notes": ["The remaining notes are on the crystal's structure and ground state.", "The crystal's relaxation began in space group P1 with 40 atoms in the primitive cell, and ended within 0.03 Å of the higher symmetry of space group R3c."]}, "run_times": {"this_property": ["Our DFT code, r²SCAN single point with density of states (10 atoms, 6×6×6 k-mesh, 13×13×13 k-mesh for the density of states): 13 s on 16 vCPUs (AMD EPYC)."]}}